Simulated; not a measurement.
{"formula": "K3B6O10Br", "space_group": "R3m", "property": "an insulator's band gap by Slater's half-occupation idea, a semilocal stand-in for GW", "method": {"name": "the DFT-1/2 method, starting from the crystal as relaxed in r²SCAN", "program": "VASP 6.6.1; Quantum ESPRESSO 7.5 for the free atoms' tabulated potentials", "run_in": "PBEsol-1/2", "in_general": "Ferreira, Marques and Teles's method (2008) adds to PBEsol the change in an atom's potential on losing half an electron, cut off to give the widest gap. It is self-consistent, without spin–orbit coupling. Against Tran and Blaha's measured gaps (2017), ours average 0.3 eV too wide for 32 semiconductors (at worst 1.0), and too narrow for five wide-gap oxides (0.5), seven wide-gap halides (1.0), and copper(I) oxide and halides (0.9). Quantum ESPRESSO's atomic code gives that change in the potential, and VASP the levels. Our own scripts trim the change, add it to the PAW data, choose the shells and radii, and find the band edges.", "caveats": ["Its base functional and its rule for d shells were kept here partly because the alternatives overshot measured gaps further, and this crystal may have been among those compared."]}, "values": {"band_gap_in_PBEsol-1/2_in_eV": 7.72, "excess_of_the_least_direct_gap_over_the_band_gap_in_PBEsol-1/2_in_eV": 0}, "structure": {"cell": {"a": 10.114, "c": 8.859}, "sites": [["K", "9b", 0.1527, 0.8473, 0], ["B", "9b", 0.1501, 0.8499, 0.5538], ["B", "9b", 0.2461, 0.7539, 0.3359], ["O", "3a", 0, 0, 0.6624], ["O", "9b", 0.2222, 0.7778, 0.4928], ["O", "18c", 0.1002, 0.4328, 0.2572], ["Br", "3a", 0, 0, 0.2205]], "relaxed_in": "r²SCAN", "starting_structure": "a measured one from the Crystallography Open Database"}, "notes_on_the_results": {"notes": ["Band gap in PBEsol-1/2, by VASP, on the structure that r²SCAN gave: 7.72 eV, direct, at Γ.", "In plain PBEsol, the valence top's projection on the atoms' orbitals is 92% Br p. O 2p held at least a quarter of the top at a later stage, once another shell had been corrected. Half an electron was taken from each of Br 4p and O 2p.", "The radii were scanned on a coarser k-mesh, where plain PBEsol gives a gap of 5.21 eV. Each shell was scanned with the other kept shells corrected. With Br 4p's potential cut off at 2.10, 2.46 and 2.88 Å, the gap is 7.58, 7.71 and 7.48 eV, against 5.33 without it, so 2.41 Å was taken, at the peak of a curve through those. With O 2p's potential cut off at 1.08, 1.27 and 1.48 Å, the gap is 7.53, 7.72 and 7.46 eV, against 5.22 without it, so 1.25 Å was taken, at the peak of a curve through those.", "With the correction, the projection is 95% Br p at the valence top, and 69% K s, 12% O s and 10% Br s at the conduction bottom. Only 52% of the bottom projects on the atoms' orbitals, so much of it lies outside their spheres, which those shares don't show.", "Band gap in r²SCAN itself, by our DFT code in the ground state: 5.93 eV, direct, at Γ."]}, "run_times": {"this_calculation": ["VASP, PBEsol-1/2 ground state and band-edge search, with the coarser runs that choose the correction (20 atoms, 54 k-points): 5.6 min on 16 vCPUs (AMD EPYC)."]}}